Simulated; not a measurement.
{"formula": "Ba4HfO6", "space_group": "R-3c", "property": "barrier to an ion's migration", "of": {"ion": "O", "charge": -2, "mechanism": "vacancy", "path": "the easiest"}, "method": {"name": "HSE06 in a supercell, on paths from nudged elastic bands in the learned potential PET-MAD", "program": "The DFT code, with UPET 0.3.1 and ASE 3.30 for the paths", "known_error": "In our tests on 21 barriers of charged defects in insulators, nearly all of them vacancies, HSE06 missed the measured one by 0.16 eV on average and was too low in 17, where r²SCAN missed by 0.13 eV."}, "notes": ["The barrier is the least energy, above the lowest form of one isolated vacancy, at which the hops that were found join into an endless path. The energy to make the vacancy, its binding to other defects, and zero-point motion are left out.", "The supercell has 66 atoms and repeats every 10.4 Å, with the crystal's lattice held. The vacancy is made by removing O²⁻, against a uniform background charge, so no polaron goes with it. The lattice is r²SCAN's, and HSE06's own could give another barrier. The potential has no notion of charge, so its own energies may be those of another charge.", "The potential's own figures and the size corrections come from structures that the learned potential PET-MAD relaxed and DFT didn't. The potential was trained on r²SCAN, and has no notion of charge.", "Each energy has its own size correction, for the strain between the defect and its periodic copies, which the potential finds in a cell of 198 atoms.", "HSE06 samples the supercell's whole zone with one special k-point.", "The search follows a limited number of forms and hops, and can miss a lower path.", "Fixed settings of the search for hops, unless a run says otherwise: BFGS relaxes the defect's forms to 0.015 eV/Å or for 150 steps, whichever comes first. Each hop is first relaxed halfway along, in up to 5 of the roomiest ways past the atoms in between. Only hops that may bear on a barrier, and a few more, get a band, by one of those ways. Another way gets one only if its middle lies below that band's top, so a lower way can be missed. A band starts with 5 to 9 images between its ends, and has springs of 1 eV/Å² and the improved tangent. FIRE moves it to 0.3 eV/Å or for 25 steps, and then, with its top image climbing and looser limits for the others, to 0.04 eV/Å or for 80 steps. A band that passes a resting place is split there. A top image that hasn't settled is then moved on its own, by BFGS. A hop is given up if its ends relax to other places, if over 0.12 eV/Å is left on its top image, or if an atom jumps over 2.2 Å between images. In a larger cell BFGS relaxes each form and saddle to 0.01 eV/Å or for 110 steps, with a saddle kept from moving along its unstable mode, or along its band if none is found. It counts as lost there if its fastest atom's distance to one of its 4 nearest neighbours changes by over 0.3 Å. Any band still running 120 minutes into the search is stopped, and so is any relaxation at 180 minutes.", "Fixed settings of the denser bands in PET-MAD: up to 12 hops that still have no saddle, and may decide the easiest path or the barrier that was asked for, get such bands from two starts, and keep the lower. Those have 7 to 35 images between their ends, whatever number the run has set, and springs of 5 eV/Å². FIRE moves them whole for up to 250 steps, and only then do their top images climb, by BFGS. They are given up 220 minutes into the search, and in this potential the search's other two limits on time are 180 minutes longer than usual.", "Fixed settings of DFT's correction of a hop: it takes up to 10 quasi-Newton steps, which start from the potential's force constants and move no atom over 0.2 Å. They end once the next is predicted to change the energy by under 0.02 eV, or 0.06 after the last that is allowed, and that change is added. A saddle whose first forces reach 0.15 eV/Å (rms) is also tested by a step off it, if any step is left. HSE06 takes its own such steps after the semilocal functional's, from that one's geometry and force constants wherever it has settled the cell.", "The values leave out spin–orbit coupling.", "The remaining notes are on the crystal's structure and ground state.", "The gap in r²SCAN is typically 20 to 30% too narrow, by our tests."], "structure": {"cell": {"a": 10.391, "c": 12.909}, "sites": [["Ba", "6a", 0, 0, 0.25], ["Ba", "18e", 0.3612, 0, 0.25], ["Hf", "6b", 0, 0, 0], ["O", "36f", 0.0229, 0.1762, 0.4043]], "relaxed_in": "r²SCAN", "starting_structure": "a calculated one from the Alexandria database"}, "values": {"barrier_eV": 0.28, "path_crosses_the_crystal": "in all three directions", "hops_calculated_in_DFT": [{"between": "two O sites", "length_Å": 3.63, "saddle_above_the_lowest_form_eV": 0.26}, {"between": "two O sites", "length_Å": 3.01, "saddle_above_the_lowest_form_eV": 0.28}], "neighbours_of_the_moving_ion": {"at_the_limiting_saddle": "1 Hf at 1.96 Å and 2 Ba at 2.50 Å", "nearest_other_atom_there": "O at 2.82 Å", "nearest_Hf_there_had_they_not_moved": "1.70 Å", "nearest_Hf_when_it_is_on_its_lattice_site": "1 at 2.12 Å"}, "size_correction_in_the_barrier_eV": -0.08, "by_the_learned_potential_alone": {"barrier_eV": 0.44, "energies_along_the_limiting_hop_without_size_correction_eV": [0.0, 0.12, 0.38, 0.52, 0.37, 0.14, 0.01], "limiting_hop_bows_by_Å": 0.2}}, "ground_state": {"method": "r²SCAN", "program": "dft", "energy_above_hull_meV_per_atom": 58, "magnetic_order": "none"}, "notes_on_the_results": {"notes": ["For comparison, r²SCAN by the DFT code puts the limiting saddle 0.34 eV above the same form of the vacancy, with the same correction for the cell's size, where HSE06 has 0.28.", "On the vacancy as r²SCAN had relaxed it, HSE06 found forces of 0.06 eV/Å (rms), and took 1 step, which moved atoms by up to 0.04 Å. On the saddle as r²SCAN had relaxed it, HSE06 found forces of 0.06 eV/Å (rms), for which the change from relaxing, under 0.02 eV, was only estimated.", "Of 7 candidate hops, the potential has a finished band for 6. With no correction for the cell's size, it has the limiting hop's top at 0.52 eV. The lowest hops that this calculation left to the potential are one of 2.99 Å in the ab plane, with its top at 0.63 eV; one of 3.26 Å, at 1.09 eV; one of 4.00 Å, at 1.71 eV. Those with no finished band include one of 4.24 Å, whose roughly relaxed middle lies at 3.76 eV.", "In the supercell the potential has 0.52 eV for the saddle that limits its own easiest path, and on the same structures, with no atom moved, a second potential, PET-OMat, has 0.60 eV."]}, "run_times": {"this_property": ["HSE06 single point, 5 runs: from 11 s (22 atoms, 2×2×2 k-mesh) to 53 s (65 atoms, 1 k-point, charged cell) on 16 vCPUs (AMD EPYC), summing to 3.3 min.", "r²SCAN single point, 7 runs: from 8 s (22 atoms, 2×2×2 k-mesh) to 29 s (65 atoms, 1 k-point, charged cell) on 4 vCPUs (AMD EPYC), summing to 2.4 min.", "The learned potential PET-MAD, relaxations and nudged elastic bands for a vacancy's hops, then single points of the smaller cell in PET-OMat (65 atoms, at least 6 paths, minima and saddles relaxed again with 197 atoms): 3.8 min on 16 vCPUs (AMD EPYC).", "The learned potential PET-MAD, finite-difference Hessian to precondition DFT's steps, 3 runs (65 atoms): 38 to 46 s each on 4 vCPUs (Intel Xeon), summing to 2.1 min.", "Together these used 2.2 vCPU-hours."]}}